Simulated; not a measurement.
{"formula": "SrY2O4", "space_group": "Fd-3m", "property": "point defect", "of": {"defect": "F on O's site"}, "method": {"name": "r²SCAN supercell at one k-point, searched from several starting structures in PBEsol, corrected for its size, and set against HSE06's band edges", "program": "VASP 6.6.1, with our DFT code for the band edges and the permittivity, and pydefect 0.10.1 for the correction"}, "notes": ["Charges from +1 to −1 were calculated, in a supercell of 56 atoms whose images lie 9.8 Å apart. There, at one mean-value k-point, away from Γ, VASP relaxed twelve defect structures with PBEsol, and then, with r²SCAN, the best at each charge that the defect held. A relaxation stops, often at its first step in the second functional, once it is predicted to gain under 4 meV more in the first or 8 meV in the second, and that gain is counted. One that runs out of steps may have up to 50 meV left. The size correction (after Kumagai and Oba) uses a static permittivity of 13.0.", "The remaining notes are on the crystal's structure and ground state.", "The gap in r²SCAN is typically 20 to 30% too narrow, by our tests."], "caution": "Some of these results are doubtful; see the notes after them.", "structure": {"origin_choice": 2, "cell": {"a": 9.78}, "sites": [["Sr", "8a", 0.125, 0.125, 0.125], ["Y", "16d", 0.5, 0.5, 0.5], ["O", "32e", 0.2669, 0.2669, 0.2669]], "relaxed_in": "r²SCAN", "starting_structure": "a calculated one from the Open Quantum Materials Database"}, "values": {"host_band_gap_eV": 5.28, "stable_charges": [1, -1], "further_charges_may_be_stable": true, "transition_levels": [{"charges": "+1/-1", "above_valence_band_eV": 5.08, "below_conduction_band_eV": 0.19}], "formation_energy_with_fermi_level_at_valence_band_top_eV": {"+1": -3.6, "0": 1.5, "-1": 6.56}, "formation_energy_with_fermi_level_in_mid_gap_eV": -0.97, "growth_for_these_energies": {"favours_the_defect": "most", "chemical_potentials_from_elements_at_0_K_eV": {"F": -6.36, "O": -5.95}, "in_equilibrium_with": ["the phases into which the crystal would decompose, in its place", "elemental Sr", "solid SrO from the Materials Project", "solid SrF₂ from the Materials Project"]}, "capture_of_a_carrier": {"charge_before": -1, "captures": "hole", "zero_phonon_line_eV": 5.06, "relaxation_energy_eV": 0.76, "mean_phonon_energy_meV": 49, "huang_rhys_factor": 15.6, "classical_barrier_to_nonradiative_capture_eV": 6.12, "emission_peak_if_radiative_eV": 4.31, "emission_width_at_300_K_eV": 0.53}}, "ground_state": {"method": "r²SCAN", "program": "our DFT code", "energy_above_hull_meV_per_atom": 26, "magnetic_order": "none"}, "notes_on_the_results": {"notes": ["Aligned by the mean electrostatic potential, HSE06's valence-band top lies 0.72 eV below r²SCAN's, and its conduction-band bottom 0.19 eV above r²SCAN's, whose gap is 4.36 eV with the supercell's settings. Unless it is said below, a deep level stays put while those edges move, so its depth changes by that edge's shift.", "The level (+1/−1) takes more than one electron at once, but there the charge 0 lies 0.02 eV higher, so near that a negative U isn't shown.", "At a charge of +1, it has 3 Y at 2.45 Å and 1 Sr at 2.46 Å, where O had 3 Y at 2.29 Å and 1 Sr at 2.40 Å. At a charge of −1, it has 2 Y at 2.35 Å, 2 Sr at 2.45 Å and 3 O at 2.60 to 2.85 Å, where O had 3 Y at 2.29 Å, 1 Sr at 2.40 Å and 1 O at 2.99 Å (of which 1 Y is now 3.95 Å away), and lies 1.6 Å off the site.", "These energies put the crystal 16 meV per atom above its competing phases of other formulas, which is within the functional's error, so it is taken as level with them, which narrows the chemical potentials' range or fixes them.", "At a charge of −1 the defect can capture a hole from the valence-band top, which frees 5.06 eV. The atoms then move, by 2.0 amu^½ Å in mass-weighted distance, and give 0.76 eV to phonons, so the emission peaks at 4.31 eV. Of that relaxation, 0.40 eV is the correction for the cell's size, mostly for the ions' polarisation beyond it. The motion and its forces are only those within the cell. By the forces that set off that motion, the phonons' mean energy is 49 meV, and so the Huang–Rhys factor is 16. That makes the band 0.45 eV wide at half its height in the cold, and 0.53 eV at 300 K. The two states' parabolas cross 6.1 eV up, which is the classical barrier to capture without light. Any error in HSE06's gap passes into these energies. This capture is at the level (0/−1), 5.06 eV above the valence-band top and 0.21 eV below the conduction-band bottom. That isn't among the levels above, since the state at a charge of 0 misses being stable by 0.02 eV where it comes nearest. In that state, with one unpaired electron and 38% of the atoms' spin on one Y, it has 2 Y at 2.33 Å, 2 Sr at 2.41 to 2.64 Å and 3 O at 2.69 to 2.83 Å, where O had 3 Y at 2.29 Å, 1 Sr at 2.40 Å and 1 O at 2.99 Å (of which 1 Y is now 3.72 Å away), and lies 1.3 Å off the site. Stiff modes rule the phonons' mean energy, so the Huang–Rhys factor is a lower bound. The hole is taken from its band's edge, though by this method it first traps itself in this crystal, by 0.41 eV, which would lower the zero-phonon line by as much. In our tests in GaN, this method's emission peaks were 0.15 to 0.9 eV too low.", "F₂ and O₂ are taken as no richer than at 1000 K and 1 bar, and all else is at 0 K. With the Fermi level less than 3.60 eV above the valence-band top its energy is below zero, so it would form until it had pushed the Fermi level back.", "Only the nearest neighbours are listed, so longer bonds may be left out. HSE06 often makes so wide a gap too narrow, by a few tenths of an eV or, in the widest, by over 2 eV, so levels may lie further from one edge or both than is given, and one just inside the true gap may be missed. The edges' error also passes into the formation energies of charged states, and of those with a shallow or localised carrier.", "The remaining notes are on the crystal's structure and ground state.", "The crystal lies 26 meV per atom above another structure of this formula, a measured one (COD 2002282) in space group Pnma."], "on_the_method": {"known_error": "Twenty donors' levels were 0.15 eV from measured ones on average, but the seven deeper than 0.1 eV were 0.4 off and the worst 1.4; formation energies were 0.5 eV off for Schottky and Frenkel pairs, nearly all in halides, and a like calculation of neutral oxygen vacancies was 0.8 eV off."}}, "run_times": {"this_property": ["Our DFT code, r²SCAN single point (14 atoms, 4×4×4 k-mesh): 7 s on 4 vCPUs (AMD EPYC).", "Our DFT code, HSE06 single point with band energies (14 atoms, 3×3×3 k-mesh, bands at 1 k-point): 18 s on 16 vCPUs (AMD EPYC).", "Our DFT code, r²SCAN single point with band energies (14 atoms, 5×5×5 k-mesh, bands at 4 k-points): 9 s on 4 vCPUs (AMD EPYC).", "Our DFT code, r²SCAN DFPT Γ-point phonons, permittivity and Born charges with their ground state (14 atoms, 4×4×4 k-mesh, further k-points of its own for the field's response): 29 s on 16 vCPUs (AMD EPYC).", "pydefect, finite-size charge corrections, 12 runs: 2 s each on 4 vCPUs (Intel Xeon), summing to 24 s.", "Its runs, timed or not, include those on the perfect crystal, and any on an element, but not those behind its hull of competing phases."]}}